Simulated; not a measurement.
{"formula": "BaAg2Al2", "space_group": "I4/mmm", "property": "relaxed structure and formation energy", "method": {"name": "r²SCAN", "program": "dft", "known_error": "On alloys and other crystals with few anions or none in our tests, it missed measured formation enthalpies by 0.05 eV per atom and volumes by 1.5% on average. Its competing phases and elements may have used any of our builds. Put on one zero, their energies agreed within 0.13 meV per atom in nine of ten, but about one magnetic run in fifty ended in another state."}, "notes": ["A learned potential took the relaxation's first steps, and DFT finished it. No distortion of lower symmetry was looked for, except any that an order of spins or orbitals brings, so the crystal may be unstable against one.", "The hull is built from a list of measured and predicted phases of these elements, in the same method. Most of those were relaxed by a learned potential and then loosely by DFT, which in a few left the potential's cell as it was.", "In our tests the cohesive energies of 22 transition metals missed by 0.4 eV per atom on average, and a compound carries its elements' errors in proportion.", "The states at the Fermi level are averaged over about 0.1 eV.", "The formation energy is relative to bcc Ba, fcc Ag and fcc Al.", "Our list of phases has no other structure of this formula, so none was compared."], "values": {"formation_energy_eV_per_atom": -0.216, "energy_above_hull_meV_per_atom": 88, "cohesive_energy_eV_per_atom": 3.21, "band_gap_eV": 0.0, "states_at_fermi_level_per_eV_per_atom": 0.53, "unenhanced_sommerfeld_coefficient_mJ_per_K2_per_mol_of_atoms": 1.25, "density_g_per_cm3": 5.65, "volume_Å3_per_atom": 23.94, "magnetic_order": "none", "dimensions_of_bonding": 3, "is_polar": false, "nearest_neighbours_Å": {"Ag–Al": 2.65, "Ba–Ag": 3.53}, "neighbours": {"Ba": "8 Ag at 3.53 Å and 8 Al at 3.73 Å", "Ag": "4 Al at 2.65 Å, 1 Ag at 3.12 Å and 4 Ba at 3.53 Å", "Al": "4 Ag at 2.65 Å, 4 Al at 3.17 Å and 4 Ba at 3.73 Å"}, "lowest_mixture_of_other_formulas": [{"formula": "Ba2Ag5Al5", "space_group": "Amm2", "share_of_atoms": 0.84, "formation_energy_eV_per_atom": -0.306, "structure_is_from": "the Materials Project"}, {"formula": "Ba7Al10", "space_group": "R-3m", "share_of_atoms": 0.085, "formation_energy_eV_per_atom": -0.299, "structure_is_from": "the Materials Project"}, {"formula": "BaAg2", "space_group": "P6/mmm", "share_of_atoms": 0.075, "formation_energy_eV_per_atom": -0.291, "structure_is_from": "the Materials Project"}], "energy_above_that_mixture_meV_per_atom": 88}, "structure": {"cell": {"a": 4.479, "c": 11.937}, "sites": [["Ba", "2a", 0, 0, 0], ["Ag", "4e", 0, 0, 0.3693], ["Al", "4d", 0, 0.5, 0.25]], "relaxed_in": "r²SCAN", "before_relaxation": {"source": "a calculated one from the Open Quantum Materials Database", "space_group": "I4/mmm", "cell": {"a": 4.5, "c": 11.861}, "sites": [["Ba", "2a", 0, 0, 0], ["Ag", "4e", 0, 0, 0.3714], ["Al", "4d", 0, 0.5, 0.25]]}}, "notes_on_the_results": {"notes": ["The BaAg₂ in the mixture lies 7 meV per atom below a measured form, which is in space group Imma (COD 2009180).", "No lower state came from starting with parallel spins."]}, "run_times": {"relaxation_and_ground_state": ["The learned potential PET-MAD, first guess at the structure, which DFT may not use (5 atoms): 16 s on 4 vCPUs (AMD EPYC).", "r²SCAN single point, 5 runs (5 atoms): from 6 s (75 k-points, spin-polarised) to 12 s (864 k-points) on 4 vCPUs (AMD EPYC), summing to 42 s.", "r²SCAN relaxation (5 atoms, 400 k-points, 5 steps): 13 s on 4 vCPUs (AMD EPYC).", "r²SCAN relaxation (5 atoms, 864 k-points, 4 steps): 7 s on 16 vCPUs (AMD EPYC).", "r²SCAN single point with band energies (5 atoms, 400 k-points, bands at 172 k-points): 15 s on 4 vCPUs (AMD EPYC).", "Together these used 7.6 vCPU-minutes."]}}